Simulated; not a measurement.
{"step": "Ni(iPr-amd)2* + H* → Ni(iPr-amd)* + HiPr-amd*", "abbreviations": {"HiPr-amd": "N,N'-diisopropylacetamidine, C8H18N2", "iPr-amd": "N,N'-diisopropylacetamidinate, C8H17N2"}, "face": "NiSi(111)", "about": "Part of a network of reactions for the thermal atomic layer deposition of NiSi on itself. The slab was cut from the crystal at rev-vdW-DF2's lattice (a = 5.156, b = 3.364, c = 5.600 Å), and is 8.2 Å thick, with its lowest 57% of atoms held and Ni and Si outermost. In rev-vdW-DF2 it had the lowest surface energy, by only 1 to 3%, of 39 endings of 9 low-index faces that aren't polar, each in its smallest cell, at chemical potentials midway between those of the film's equilibria with its two neighbouring solids. In rev-vdW-DF2's tests of this slab with Cl, CO and an adatom, a finer k-mesh than the energies' moved an energy of adsorption by up to 0.01 eV (0.8%), a wider cell (where the site was the same) by 0.009 eV (0.7%), and more held layers by 0.03 eV (2.3%), where the percentages are of those energies' mean size.", "method": "Plane-wave PAW DFT in our DFT code. rev-vdW-DF2 made the structures and vibrations, from starts that learned potentials proposed, and r²SCAN+rVV10, optB88-vdW and RPBE are single points on those structures. optB88-vdW is close kin to rev-vdW-DF2, so their agreement shows little, and RPBE has no dispersion, so it binds large fragments too weakly. A star marks what is adsorbed. Each fragment is alone in its cell on a clean face, where a film that grows is crowded and rough. Energies are electronic, with no zero-point energy unless they say so. The slab is Ni56Si64, with its lowest 68 atoms held, in a cell of 1.54 nm² by 27.5 Å, with a dipole correction. Its k-mesh is 2×2 shifted for structures and 3×3 shifted for energies, which are extrapolated from a Gaussian smearing of 0.2 eV. Each energy had a search for lower electronic states. rev-vdW-DF2's also tested for a magnet, and the other methods have spin only where it found one. Wavenumbers are with the slab held still, so by the reduced mass the stretch of a bond to one of its atoms is too low, by up to about half where that atom is much the lighter. Reactants and products are each at their lowest found, and apart, from runs that aren't among those timed here. For a metal complex that any cycle doses, a whole silane, H2, O2, O3 and N2O, that is only among the forms in which it lands from the gas. Atoms count as bonded within 1.22 times the sum of their covalent radii plus 0.1 Å, and hollows of different stacking aren't told apart.", "search": "The learned potential PET-MAD began 32 scans, and refined the lowest, which it also tried at 24 other places. Another learned potential climbed from 32 copies of the lowest tops. A second search began from a low pose of Ni(iPr-amd)2* that DFT had relaxed. DFT tried 4 of the lowest paths, and a lower one may exist. Moves between sites and conformers are taken to be faster than the step. One calculator jumped between all these structures, which is the likely cause of any warning on its trajectory's energy.", "known_errors": ["Against 15 barriers of small molecules on Ru, Rh, Ir and NiAl, derived from measurements (three are those of functionals that match molecular beams, one of them RPBE), the mean absolute error was 0.41 eV (46% of the mean size) in rev-vdW-DF2, 0.50 (55%) in r²SCAN+rVV10, 0.35 (39%) in optB88-vdW and 0.16 (18%) in RPBE. On average rev-vdW-DF2 put the 7 from the gas 0.56 eV (77%) too low, the 5 splittings on the surface 0.29 eV (31%) too low and the 3 recombinations 0.28 eV (22%) too high. In rev-vdW-DF2, 29 differences between them of over 0.2 eV (0.87 on average) were 58% off, and 86% had the right sign. So rev-vdW-DF2 missed our pass mark (0.2 eV and 25%, with differences under 50% off and 85% right in sign). RPBE met it. Trends between faces are barely tested. No measured case had a halogen, a precursor or a large ligand, or was on Mo or a silicide.", "In all 26 whole reactions that were checked against tabulated enthalpies (of metal halides, carbonyls and RuO₄), all four methods put the way from the gaseous precursor to the film too far uphill, by a mean 1.6 to 1.9 eV a molecule (47% to 57% of the mean size). Their spread doesn't show this error, and how it's shared among the steps is unknown.", "A random 162 steps were searched again on PET-MAD alone, about three times as hard and from another seed. In rev-vdW-DF2 its top was over 0.1 eV lower (about 14% of a typical barrier) in 24, and that much higher in 11. Only 10 of the lower ones were converged saddles that lead to the products, and those were at most 0.5 eV lower.", "As a test of the program alone, VASP made r²SCAN+rVV10 single points on the same structures for 1099 steps of smaller fragments without spin. Its barriers differed from our DFT code's by a mean 0.004 eV (0.6% of their mean size), and by at most 0.03."], "outcome": "The top is a saddle that was converged on DFT's forces, with a negative curvature along its mode. DFT relaxations from its two sides gave the structures before and after it. Those could stop at 0.05 eV/Å, so either may be a shelf and no true minimum.", "top_above_the_reactants_eV": {"rev-vdW-DF2": 1.08, "r²SCAN+rVV10": 1.28, "optB88-vdW": 1.1, "RPBE": 0.8, "range": "0.48 eV, 45% of their mean size (0.20 eV without RPBE)"}, "reaction_energy_eV": {"rev-vdW-DF2": -2.32, "r²SCAN+rVV10": -2.43, "optB88-vdW": -2.08, "RPBE": -2.68, "range": "0.60 eV, 25% of their mean size (0.35 eV without RPBE)", "signs": "agree"}, "rates": {"about": "By transition-state theory, at kT/h over the highest in free energy of the top and the two sides, with no tunnelling, diffusion or count of equivalent paths. Where two fragments meet, a constant is per site, and is to be multiplied by both coverages. The adsorbate's atoms vibrate harmonically on a rigid slab, with imaginary modes and those under 50 cm⁻¹ raised to that, which understates the entropy of what is loosely bound.", "°C": [200, 300, 400], "forward": {"rev-vdW-DF2_zero_point_change_to_the_top_eV": -0.08, "rev-vdW-DF2_prefactor_over_the_top_at_300_°C_per_s": "5.3e+13", "log10_rate_constant_per_s": {"rev-vdW-DF2": [3.0, 4.9, 6.3], "r²SCAN+rVV10": [0.9, 3.2, 4.8], "optB88-vdW": [2.8, 4.8, 6.1], "RPBE": [5.9, 7.3, 8.3], "range": [5.0, 4.1, 3.5], "range_without_RPBE": [2.1, 1.7, 1.5]}}, "backward": {"rev-vdW-DF2_zero_point_change_to_the_top_eV": -0.23, "rev-vdW-DF2_prefactor_over_the_top_at_300_°C_per_s": "7.3e+13", "log10_rate_constant_per_s": {"rev-vdW-DF2": [-20.0, -14.0, -9.7], "r²SCAN+rVV10": [-23.2, -16.7, -12.0], "optB88-vdW": [-17.7, -12.1, -8.1], "RPBE": [-20.8, -14.7, -10.3], "range": [5.5, 4.6, 3.9], "range_without_RPBE": [5.5, 4.6, 3.9]}}}, "in_rev-vdW-DF2": {"apart": {"Ni(iPr-amd)2*": "Ni to 2 Ni and 3 Si; N to 1 Si (×2)", "H*": "H to 1 Si", "Ni(iPr-amd)*": "Ni to 2 Ni and 3 Si; N to 1 Si", "HiPr-amd*": "C to 1 Si; N to 1 Si (×2)"}, "along_the_path": {"before": {"eV_against_the_top_on_the_structures_mesh": -0.95, "parting_Ni1–N45_Å": 2.25, "forming_N45–H56_Å": 3.25, "bonded": "Ni to 2 Ni and 3 Si; N to 1 Si (×2); H to 1 Si"}, "top": {"eV_against_the_top_on_the_structures_mesh": 0.0, "parting_Ni1–N45_Å": 3.34, "forming_N45–H56_Å": 1.39, "bonded": "Ni to 2 Ni and 3 Si; N to 1 Si (×2); H to 1 Si"}, "after": {"eV_against_the_top_on_the_structures_mesh": -1.13, "parting_Ni1–N45_Å": 5.09, "forming_N45–H56_Å": 1.02, "bonded": "Ni to 2 Ni and 3 Si; N to 1 Si"}}, "at_the_top": {"bonds_to_the_slab_Å": {"Ni1–Si(s)": [2.24, 2.24, 2.39], "Ni1–Ni(s)": [2.6, 2.75], "N7–Si(s)": [1.83], "N45–Si(s)": [1.94], "H56–Si(s)": [1.7]}, "own_bonds_Å": {"C2–C6": 1.5, "Ni1–N7": 2.22, "C6–N7": 1.42, "N7–C8": 1.5, "C8–C10": 1.53, "C8–C14": 1.52, "Ni1–N18": 2.04, "C6–N18": 1.3, "N18–C19": 1.48, "C19–C21": 1.52, "C19–C25": 1.53, "C29–C33": 1.51, "C33–N34": 1.28, "N34–C35": 1.47, "C35–C37": 1.53, "C35–C41": 1.53, "C33–N45": 1.45, "N45–C46": 1.51, "C46–C48": 1.53, "C46–C52": 1.53}, "bader_charge_e": -1.33, "bader_charges_e": {"Ni1": -0.06, "C2": 0.0, "C6": 0.96, "N7": -1.36, "C8": 0.32, "C10": 0.01, "C14": 0.01, "N18": -1.11, "C19": 0.32, "C21": 0.01, "C25": 0.03, "C29": -0.01, "C33": 0.97, "N34": -1.1, "C35": 0.35, "C37": 0.02, "C41": 0.03, "N45": -1.2, "C46": 0.31, "C48": 0.02, "C52": 0.01}, "work_function_eV": {"clean": 4.92, "with_it": 3.46}, "d_band_centre_of_the_bonded_atoms_when_clean_eV": -2.11, "largest_move_of_a_slab_atom_Å": 0.97, "wavenumbers_cm-1": "1297i 37 48 55 60 68 71 77 83 87 93 115 118 128 132 141 147 153 162 170 176 179 184 187 201 204 215 220 222 233 240 254 255 274 279 288 296 304 309 314 380 392 395 400 408 421 443 453 483 488 538 551 572 607 648 667 767 791 796 807 850 870 890 897 901 903 908 913 920 921 927 932 938 956 989 999 1011 1013 1081 1088 1089 1100 1104 1105 1108 1118 1121 1134 1148 1151 1156 1176 1203 1262 1269 1289 1291 1313 1315 1319 1337 1340 1342 1343 1346 1347 1348 1352 1357 1364 1366 1368 1403 1410 1411 1413 1419 1423 1424 1427 1428 1431 1432 1435 1440 1443 1444 1447 1448 1450 1455 1458 1559 1621 2858 2862 2913 2916 2921 2926 2930 2932 2935 2936 2941 2941 2943 2947 2975 2987 2989 2993 2999 3001 3002 3004 3007 3007 3009 3010 3015 3019 3021 3022 3028 3030 3035 3048", "structure_Å": "Ni1 0.00 0.00 1.07; C2 2.66 2.33 2.84; H3 2.25 3.35 2.78; H4 3.54 2.26 2.17; H5 3.02 2.15 3.86; C6 1.65 1.30 2.43; N7 2.08 0.08 1.85; C8 2.74 -0.90 2.78; H9 2.72 -1.85 2.22; C10 4.20 -0.56 3.09; H11 4.68 -1.43 3.56; H12 4.76 -0.32 2.17; H13 4.29 0.29 3.78; C14 1.92 -1.07 4.05; H15 0.91 -1.43 3.81; H16 2.40 -1.81 4.71; H17 1.84 -0.13 4.62; N18 0.36 1.40 2.51; C19 -0.29 2.60 3.11; H20 0.06 3.48 2.53; C21 -1.81 2.51 2.99; H22 -2.13 2.22 1.98; H23 -2.22 1.80 3.72; H24 -2.25 3.50 3.20; C25 0.08 2.76 4.59; H26 -0.19 1.85 5.14; H27 1.15 2.96 4.76; H28 -0.49 3.60 5.01; C29 -2.81 -4.24 3.32; H30 -2.35 -5.22 3.48; H31 -3.23 -3.89 4.27; H32 -3.64 -4.34 2.61; C33 -1.80 -3.23 2.81; N34 -0.53 -3.30 2.91; C35 0.09 -4.48 3.53; H36 -0.42 -5.40 3.19; C37 1.55 -4.59 3.10; H38 1.65 -4.59 2.01; H39 1.99 -5.54 3.47; H40 2.15 -3.76 3.49; C41 -0.01 -4.39 5.06; H42 0.47 -3.46 5.42; H43 -1.05 -4.39 5.41; H44 0.51 -5.24 5.53; N45 -2.38 -2.09 2.12; C46 -2.99 -1.02 2.99; H47 -2.90 -0.10 2.39; C48 -2.19 -0.83 4.28; H49 -2.21 -1.73 4.91; H50 -1.14 -0.57 4.07; H51 -2.64 -0.01 4.87; C52 -4.47 -1.25 3.26; H53 -4.65 -2.13 3.90; H54 -5.03 -1.39 2.32; H55 -4.89 -0.37 3.77; H56 -3.44 -2.69 1.45; Ni(s) 0.51 0.13 -1.63; Si(s) -0.72 1.59 -0.34; Si(s) -1.52 -1.54 0.48; Ni(s) 0.70 -2.15 -0.20; Si(s) 2.15 -0.20 0.04; Si(s) -3.84 -3.40 -0.04"}}, "notes": ["Whatever has over nine atoms other than H is in a wider cell than the rest. Each energy is taken against its own cell's clean slab."], "notes_on_the_results": {"doubts": ["The top moves an atom of the slab by 0.97 Å, so it doesn't simply lie on the face as that was cut."]}, "run_times": ["a search for a fragment's poses with the learned potential PET-MAD (175 atoms): 8,866 s on 16 vCPUs (Intel Xeon).", "a search for a step's saddles with the learned potential PET-MAD, 2 runs (176 atoms): 5,508 to 5,862 s each on 16 vCPUs (Intel Xeon).", "rev-vdW-DF2 search for a saddle and its ends in our DFT code, with the learned potential PET-MAD choosing the steps, 2 runs (176 atoms): 2,588 to 14,097 s each on 16 vCPUs (AMD EPYC, Intel Xeon).", "rev-vdW-DF2 relaxation of a slab in our DFT code (120 atoms): 55 s on 16 vCPUs (AMD EPYC).", "rev-vdW-DF2 single point on a slab in our DFT code, with a search for lower electronic states, 3 runs (120 to 176 atoms): 36 to 706 s each on 16 vCPUs (AMD EPYC).", "r²SCAN+rVV10 single point on a slab in our DFT code, with a search for lower electronic states, 2 runs (120 to 176 atoms): 214 to 429 s each on 16 vCPUs (AMD EPYC).", "optB88-vdW single point on a slab in our DFT code, with a search for lower electronic states, 2 runs (120 to 176 atoms): 69 to 271 s each on 16 vCPUs (AMD EPYC, Intel Xeon).", "RPBE single point on a slab in our DFT code, with a search for lower electronic states, 2 runs (120 to 176 atoms): 54 to 90 s each on 16 vCPUs (AMD EPYC).", "searches for saddles and their ends with a learned potential, and not DFT (176 atoms): 39 s on one shared H100.", "rev-vdW-DF2 relaxation of a held top in our DFT code, with the learned potential PET-MAD choosing the steps (176 atoms): 516 s on 16 vCPUs (Intel Xeon).", "rev-vdW-DF2 force constants of an adsorbate by finite differences in our DFT code, 10 runs (176 atoms): 986 to 1,969 s each on 16 vCPUs (AMD EPYC, Intel Xeon)."]}